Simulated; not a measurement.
{"formula": "Ti4CSb", "space_group": "C2/c", "property": "orbital make-up of the electronic states", "method": {"name": "r²SCAN, with Löwdin's projections of the states", "program": "our DFT code", "known_error": "In our tests on 61 crystals, our DFT code and VASP agreed within 0.05 eV on a centre and 1 point on a share nine times in ten, but another choice of orbitals often changes a share by 10 to 60% of itself, and typically moves a centre by 0.1 eV, or by 0.3 for an early metal's d and 0.7 for a metal's p."}, "notes": ["Our DFT code projects the states on free atoms' orbitals, made orthogonal by Löwdin's method, and our own script averages over energy, so counts and shares are approximate.", "A shell's centre is the mean energy of the middle 80% of its filled states, over all its element's atoms, and its marks are the means around their 10% and 90% points. Its count includes its share of the bonds, so a formally empty shell has one too.", "Energies are from the Fermi level, and states are counted down to −17 eV. A shell may have gaps between its marks, so its centre is a mean and needn't be a level. Weight in a distant band can pull a mark far out, and the centre too.", "Densities of states are of both spins, and are converged to about 5%, except beside narrow peaks and in dips. Those at the Fermi level are averaged over about 0.1 eV, so beside a steep edge they take in its tail.", "The rest of the states lies in shells that aren't named, such as most elements' outer s, or in no orbital, as between the atoms. Most metals' empty p shells aren't projected on, so their neighbours' counts and shares take in part of that weight.", "These states are calculated without spin–orbit coupling, which would split Sb 5p."], "values": {"filled_shells": {"Ti 3d": {"electrons_per_atom": 2.9, "centre_eV": -1.64, "lower_mark_eV": -5.1, "upper_mark_eV": -0.3}, "C 2p": {"electrons_per_atom": 3.4, "centre_eV": -3.62, "lower_mark_eV": -4.9, "upper_mark_eV": -2.3}, "Sb 5s": {"electrons_per_atom": 1.6, "centre_eV": -10.31, "lower_mark_eV": -11.5, "upper_mark_eV": -6.5}, "Sb 5p": {"electrons_per_atom": 3.7, "centre_eV": -3.82, "lower_mark_eV": -5.6, "upper_mark_eV": -1.4}}, "states_at_the_fermi_level_per_eV_per_atom": 0.68, "mean_states_per_eV_per_atom_in_ranges_from_the_fermi_level": {"−1.5 to 0 eV": 1.0, "−0.3 to 0 eV": 0.86, "0 to 0.3 eV": 0.61, "0 to 1.5 eV": 0.86}, "shares_at_the_fermi_level_percent": {"Ti 3d": 88, "Sb 5p": 2, "C 2p": 2, "the rest": 8}, "states_at_the_fermi_level_per_eV_per_atom_of_its_element": {"Ti 3d": 0.9, "C 2p": 0.068, "Sb 5s": 0.015, "Sb 5p": 0.083}}, "structure": {"cell": {"a": 12.795, "b": 5.082, "c": 6.061, "beta": 105.36}, "sites": [["Ti", "8f", 0.0991, 0.0867, 0.9487], ["Ti", "8f", 0.1957, 0.429, 0.6684], ["C", "4c", 0.25, 0.25, 0], ["Sb", "4e", 0, 0.385, 0.25]], "relaxed_in": "r²SCAN", "starting_structure": "a calculated one from the Alexandria database"}, "ground_state": {"method": "r²SCAN", "program": "our DFT code", "energy_above_hull_meV_per_atom": 106, "magnetic_order": "none"}, "notes_on_the_results": {"notes": ["Within 1.5 eV of the Fermi level the density of states, per eV and atom and averaged over about 0.1 eV, is highest (1.45) at −1.00 eV. It stays above half of that from −1.43 to −0.03 eV. Within 1.5 eV of the Fermi level it is lowest (0.59) at the lower end of that range."]}, "run_times": {"this_property": ["Our DFT code, r²SCAN single point with density of states (12 atoms, 384 k-points, 2,156-point k-mesh for the density of states): 38 s on 16 vCPUs (AMD EPYC)."]}}